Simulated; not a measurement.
{"formula": "Sr2(PO4)I", "space_group": "P2_1/c", "property": "spin–orbit splittings at the band edges", "method": {"name": "r²SCAN with spin–orbit coupling", "program": "dft", "known_error": "In our tests on 11 semiconductors with no atom heavier than tellurium, r²SCAN's split-off energies were typically 5% under the measured ones (in Carrier and Wei, arXiv:cond-mat/0403409), while its gaps are usually too narrow, and its spin splittings have had only one test against measurement (Sakano et al., arXiv:1205.3005)."}, "notes": ["The bands, and so the gap, were made self-consistent with spin–orbit coupling, with no atom moved.", "The crystal has an inversion, which with time reversal keeps every level twofold, so no band's spins are split.", "The remaining notes are on the crystal's structure and ground state.", "The gap in r²SCAN is typically 20 to 30% too narrow, by our tests.", "With spin–orbit coupling a gap in r²SCAN is usually too narrow, so it needn't be nearer the real one than the gap without."], "caution": "The crystal's structure or ground state is in some doubt; see the notes after the results.", "values": {"r²SCAN_gap_without_the_coupling_eV": 4.95, "r²SCAN_gap_with_the_coupling_eV": 4.69, "valence_top_at": "Γ", "conduction_bottom_at": "Γ", "valence_spin_splitting_meV": 0, "valence_spin_splitting_coefficient_α_eV_Å": 0, "conduction_spin_splitting_meV": 0, "conduction_spin_splitting_coefficient_α_eV_Å": 0}, "structure": {"cell": {"a": 9.157, "b": 8.93, "c": 8.436, "beta": 112.09}, "sites": [["Sr", "4e", 0.1475, 0.1954, 0.0381], ["Sr", "4e", 0.2463, 0.6718, 0.9495], ["P", "4e", 0.0415, 0.5531, 0.2417], ["O", "4e", 0.0684, 0.1121, 0.7113], ["O", "4e", 0.1039, 0.5824, 0.4365], ["O", "4e", 0.1238, 0.6656, 0.1646], ["O", "4e", 0.139, 0.0825, 0.3346], ["I", "4e", 0.4912, 0.0998, 0.743]], "relaxed_in": "r²SCAN", "starting_structure": "a calculated one from the Materials Project"}, "ground_state": {"method": "r²SCAN", "program": "dft", "energy_above_hull_meV_per_atom": 0, "magnetic_order": "none"}, "notes_on_the_results": {"notes": ["Without the coupling, neither edge is a threefold level that lies clear of the other bands, so no split-off energy is given.", "The remaining notes are on the crystal's structure and ground state.", "The ground state's band edges weren't searched for again with spin–orbit coupling, so its gap with that may be too wide."]}, "run_times": {"this_property": ["r²SCAN+SOC single point with band energies (32 atoms, 16 k-points, with a search for the band edges over many further k-points): 33 s on 16 vCPUs (AMD EPYC)."]}}